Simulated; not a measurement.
{"material": "amorphous SiO₂ on GaN", "family": "amorphous insulators on GaN and silicon carbide", "design": {"channel": "GaN", "host": "Si", "guest": null, "share": 0.1, "nitrogen": 0}, "what": "one periodic stack of amorphous SiO₂ and GaN(0001), with two interfaces", "formula": "Ga120H18N120O89Si40", "method": "Quenched from the melt with the learned potential PET-MAD, and partly relaxed in r²SCAN with the channel's inner planes held. The barriers use this stack's line-up, HSE06 edges for the channel, and dielectric-dependent PBE0 edges for the vibrating glass. The channel is two mirrored halves, whose backs are capped with hydrogen and face each other across a gap.", "check_against_measurements": {"summary": "Barriers for holes were compared with 18 photoemission values from three groups, mostly of simple oxides on GaN. A change of insulator within one group's values was 0.63 eV off, against 1.03 eV for predicting no change, but among the metal oxides alone it was hardly better than predicting no change. Barriers for electrons failed the same check (1.6 eV off, no better than no change), and oxynitrides, the interface's own dipole and the other properties are unchecked.", "properties": {"barrier for holes": {"bar": "missed, with an error in a change of 0.63 eV, where 0.5 was allowed and predicting no change gives 1.03", "least_change_taken_as_resolved": "0.65 eV"}}, "failed": {"barrier for electrons": "an error in a change of 1.63 eV, against a bar of 0.50 and 1.60 for predicting no change"}}, "caveats": ["The hybrid's gaps of these glasses can miss those of real films by about 2 eV either way. Silica's is 9.9 eV against a measured 8.9 (Afanas'ev and Stesmans, 2000), and MgO's barriers on GaN are 2.3 eV for holes and 0.1 for electrons, against a measured 1.2 and 2.8 (Supardan and colleagues, 2019)."], "caution": "Some of these results are doubtful; see the notes after them.", "against_photoemission": "In this design's mean, the barrier for holes is 0.33 eV above the median of 2 series of measurements (whose values span 1.2 eV).", "quench_ps": 13.8, "barriers_ev": {"electrons": 3.797, "holes": 2.879}, "r2scan_gap_at_one_k_point_ev": 2.374, "largest_force_left_ev_angstrom": 0.097, "structure_from_learned_potential": {"lattice_angstrom": [[9.567, 5.524, 0.0], [-9.567, 5.524, 0.0], [0.0, 0.0, 46.398]], "sites_fractional": [["Ga", 0.0008, 0.4967, 0.6057], ["Ga", 0.1629, 0.8317, 0.6045], ["Ga", 0.0028, 0.998, 0.6038], ["Ga", 0.1686, 0.3353, 0.6043], ["Ga", 0.3338, 0.6675, 0.6046], ["Ga", 0.3308, 0.1649, 0.602], ["Ga", 0.4955, 0.4943, 0.6056], ["Ga", 0.6623, 0.8407, 0.6047], ["Ga", 0.4968, 0.9997, 0.6036], ["Ga", 0.6652, 0.3327, 0.6046], ["Ga", 0.8284, 0.6658, 0.6071], ["Ga", 0.8367, 0.1642, 0.6016], ["N", 0.1657, 0.6661, 0.5917], ["N", 0.3318, 0.9985, 0.5901], ["N", 0.1679, 0.1675, 0.5896], ["N", 0.3332, 0.5013, 0.5912], ["N", 0.4967, 0.8357, 0.5895], ["N", 0.4991, 0.3307, 0.5894], ["N", 0.6607, 0.6683, 0.5931], ["N", 0.8333, 0.9945, 0.5897], ["N", 0.6666, 0.1644, 0.5918], ["N", 0.8334, 0.5002, 0.5924], ["N", 0.9953, 0.8282, 0.5911], ["N", 0.0007, 0.3329, 0.5897], ["Ga", 0.1666, 0.6664, 0.5493], ["Ga", 0.3331, 0.9996, 0.5482], ["Ga", 0.1668, 0.1671, 0.5481], ["Ga", 0.3335, 0.5001, 0.5491], ["Ga", 0.4996, 0.8334, 0.5481], ["Ga", 0.5, 0.3333, 0.5482], ["Ga", 0.6658, 0.6669, 0.5499], ["Ga", 0.8332, 0.9984, 0.5482], ["Ga", 0.6664, 0.1666, 0.5487], ["Ga", 0.8339, 0.5006, 0.5497], ["Ga", 0.9989, 0.8323, 0.549], ["Ga", 0.0009, 0.3341, 0.5484], ["N", 0.0, 0.5, 0.5349], ["N", 0.1667, 0.8333, 0.5349], ["N", 0.0, 0.0, 0.5349], ["N", 0.1667, 0.3333, 0.5349], ["N", 0.3333, 0.6667, 0.5349], ["N", 0.3333, 0.1667, 0.5349], ["N", 0.5, 0.5, 0.5349], ["N", 0.6667, 0.8333, 0.5349], ["N", 0.5, 0.0, 0.5349], ["N", 0.6667, 0.3333, 0.5349], ["N", 0.8333, 0.6667, 0.5349], ["N", 0.8333, 0.1667, 0.5349], ["Ga", 0.0, 0.5, 0.4928], ["Ga", 0.1667, 0.8333, 0.4928], ["Ga", 0.0, 0.0, 0.4928], ["Ga", 0.1667, 0.3333, 0.4928], ["Ga", 0.3333, 0.6667, 0.4928], ["Ga", 0.3333, 0.1667, 0.4928], ["Ga", 0.5, 0.5, 0.4928], ["Ga", 0.6667, 0.8333, 0.4928], ["Ga", 0.5, 0.0, 0.4928], ["Ga", 0.6667, 0.3333, 0.4928], ["Ga", 0.8333, 0.6667, 0.4928], ["Ga", 0.8333, 0.1667, 0.4928], ["N", 0.1667, 0.6667, 0.479], ["N", 0.3333, 1.0, 0.479], ["N", 0.1667, 0.1667, 0.479], ["N", 0.3333, 0.5, 0.479], ["N", 0.5, 0.8333, 0.479], ["N", 0.5, 0.3333, 0.479], ["N", 0.6667, 0.6667, 0.479], ["N", 0.8333, 1.0, 0.479], ["N", 0.6667, 0.1667, 0.479], ["N", 0.8333, 0.5, 0.479], ["N", 0.0, 0.8333, 0.479], ["N", 1.0, 0.3333, 0.479], ["Ga", 0.1667, 0.6667, 0.4368], ["Ga", 0.3333, 1.0, 0.4368], ["Ga", 0.1667, 0.1667, 0.4368], ["Ga", 0.3333, 0.5, 0.4368], ["Ga", 0.5, 0.8333, 0.4368], ["Ga", 0.5, 0.3333, 0.4368], ["Ga", 0.6667, 0.6667, 0.4368], ["Ga", 0.8333, 1.0, 0.4368], ["Ga", 0.6667, 0.1667, 0.4368], ["Ga", 0.8333, 0.5, 0.4368], ["Ga", 0.0, 0.8333, 0.4368], ["Ga", 1.0, 0.3333, 0.4368], ["N", 0.0, 0.5, 0.423], ["N", 0.1667, 0.8333, 0.423], ["N", 0.0, 0.0, 0.423], ["N", 0.1667, 0.3333, 0.423], ["N", 0.3333, 0.6667, 0.423], ["N", 0.3333, 0.1667, 0.423], ["N", 0.5, 0.5, 0.423], ["N", 0.6667, 0.8333, 0.423], ["N", 0.5, 0.0, 0.423], ["N", 0.6667, 0.3333, 0.423], ["N", 0.8333, 0.6667, 0.423], ["N", 0.8333, 0.1667, 0.423], ["Ga", 0.0, 0.5, 0.3808], ["Ga", 0.1667, 0.8333, 0.3808], ["Ga", 0.0, 0.0, 0.3808], ["Ga", 0.1667, 0.3333, 0.3808], ["Ga", 0.3333, 0.6667, 0.3808], ["Ga", 0.3333, 0.1667, 0.3808], ["Ga", 0.5, 0.5, 0.3808], ["Ga", 0.6667, 0.8333, 0.3808], ["Ga", 0.5, 0.0, 0.3808], ["Ga", 0.6667, 0.3333, 0.3808], ["Ga", 0.8333, 0.6667, 0.3808], ["Ga", 0.8333, 0.1667, 0.3808], ["N", 0.1667, 0.6667, 0.367], ["N", 0.3333, 1.0, 0.367], ["N", 0.1667, 0.1667, 0.367], ["N", 0.3333, 0.5, 0.367], ["N", 0.5, 0.8333, 0.367], ["N", 0.5, 0.3333, 0.367], ["N", 0.6667, 0.6667, 0.367], ["N", 0.8333, 1.0, 0.367], ["N", 0.6667, 0.1667, 0.367], ["N", 0.8333, 0.5, 0.367], ["N", 0.0, 0.8333, 0.367], ["N", 1.0, 0.3333, 0.367], ["H", 0.3333, 1.0, 0.345], ["H", 0.1667, 0.1667, 0.345], ["H", 0.3333, 0.5, 0.345], ["H", 0.5, 0.8333, 0.345], ["H", 0.6667, 0.6667, 0.345], ["H", 0.6667, 0.1667, 0.345], ["H", 0.8333, 0.5, 0.345], ["H", 0.0, 0.8333, 0.345], ["H", 1.0, 0.3333, 0.345], ["Ga", 0.9962, 0.4985, 0.0016], ["Ga", 0.1664, 0.829, 0.9979], ["Ga", 0.0004, 0.0001, 0.0008], ["Ga", 0.1775, 0.3331, 0.0011], ["Ga", 0.324, 0.6601, 0.0024], ["Ga", 0.3361, 0.1645, 0.9958], ["Ga", 0.5122, 0.5014, 0.0023], ["Ga", 0.6665, 0.8392, 0.9999], ["Ga", 0.5019, 0.0013, 0.9987], ["Ga", 0.6687, 0.343, 0.9995], ["Ga", 0.8312, 0.6644, 0.9968], ["Ga", 0.838, 0.172, 0.0023], ["N", 0.1641, 0.6661, 0.0155], ["N", 0.333, 0.9974, 0.0117], ["N", 0.171, 0.1632, 0.0131], ["N", 0.3432, 0.5043, 0.0148], ["N", 0.4955, 0.8296, 0.0125], ["N", 0.4957, 0.3277, 0.0137], ["N", 0.6705, 0.6764, 0.0136], ["N", 0.8314, 0.0007, 0.0145], ["N", 0.6662, 0.1723, 0.0138], ["N", 0.8328, 0.5013, 0.0152], ["N", 0.0011, 0.8311, 0.0126], ["N", 0.0102, 0.3371, 0.0138], ["Ga", 0.166, 0.6673, 0.0566], ["Ga", 0.3329, 0.9997, 0.0545], ["Ga", 0.1681, 0.1658, 0.0554], ["Ga", 0.3348, 0.5008, 0.0566], ["Ga", 0.4998, 0.8332, 0.0556], ["Ga", 0.499, 0.3312, 0.0558], ["Ga", 0.6683, 0.6686, 0.0558], ["Ga", 0.8331, 0.9997, 0.0563], ["Ga", 0.666, 0.1679, 0.0557], ["Ga", 0.8327, 0.5003, 0.0563], ["Ga", 0.0002, 0.8319, 0.0549], ["Ga", 0.0018, 0.3345, 0.0561], ["N", 0.0, 0.5, 0.0698], ["N", 0.1667, 0.8333, 0.0698], ["N", 0.0, 0.0, 0.0698], ["N", 0.1667, 0.3333, 0.0698], ["N", 0.3333, 0.6667, 0.0698], ["N", 0.3333, 0.1667, 0.0698], ["N", 0.5, 0.5, 0.0698], ["N", 0.6667, 0.8333, 0.0698], ["N", 0.5, 0.0, 0.0698], ["N", 0.6667, 0.3333, 0.0698], ["N", 0.8333, 0.6667, 0.0698], ["N", 0.8333, 0.1667, 0.0698], ["Ga", 0.0, 0.5, 0.112], ["Ga", 0.1667, 0.8333, 0.112], ["Ga", 0.0, 0.0, 0.112], ["Ga", 0.1667, 0.3333, 0.112], ["Ga", 0.3333, 0.6667, 0.112], ["Ga", 0.3333, 0.1667, 0.112], ["Ga", 0.5, 0.5, 0.112], ["Ga", 0.6667, 0.8333, 0.112], ["Ga", 0.5, 0.0, 0.112], ["Ga", 0.6667, 0.3333, 0.112], ["Ga", 0.8333, 0.6667, 0.112], ["Ga", 0.8333, 0.1667, 0.112], ["N", 0.1667, 0.6667, 0.1257], ["N", 0.3333, 1.0, 0.1257], ["N", 0.1667, 0.1667, 0.1257], ["N", 0.3333, 0.5, 0.1257], ["N", 0.5, 0.8333, 0.1257], ["N", 0.5, 0.3333, 0.1257], ["N", 0.6667, 0.6667, 0.1257], ["N", 0.8333, 1.0, 0.1257], ["N", 0.6667, 0.1667, 0.1257], ["N", 0.8333, 0.5, 0.1257], ["N", 0.0, 0.8333, 0.1257], ["N", 1.0, 0.3333, 0.1257], ["Ga", 0.1667, 0.6667, 0.1679], ["Ga", 0.3333, 1.0, 0.1679], ["Ga", 0.1667, 0.1667, 0.1679], ["Ga", 0.3333, 0.5, 0.1679], ["Ga", 0.5, 0.8333, 0.1679], ["Ga", 0.5, 0.3333, 0.1679], ["Ga", 0.6667, 0.6667, 0.1679], ["Ga", 0.8333, 1.0, 0.1679], ["Ga", 0.6667, 0.1667, 0.1679], ["Ga", 0.8333, 0.5, 0.1679], ["Ga", 0.0, 0.8333, 0.1679], ["Ga", 1.0, 0.3333, 0.1679], ["N", 0.0, 0.5, 0.1817], ["N", 0.1667, 0.8333, 0.1817], ["N", 0.0, 0.0, 0.1817], ["N", 0.1667, 0.3333, 0.1817], ["N", 0.3333, 0.6667, 0.1817], ["N", 0.3333, 0.1667, 0.1817], ["N", 0.5, 0.5, 0.1817], ["N", 0.6667, 0.8333, 0.1817], ["N", 0.5, 0.0, 0.1817], ["N", 0.6667, 0.3333, 0.1817], ["N", 0.8333, 0.6667, 0.1817], ["N", 0.8333, 0.1667, 0.1817], ["Ga", 0.0, 0.5, 0.2239], ["Ga", 0.1667, 0.8333, 0.2239], ["Ga", 0.0, 0.0, 0.2239], ["Ga", 0.1667, 0.3333, 0.2239], ["Ga", 0.3333, 0.6667, 0.2239], ["Ga", 0.3333, 0.1667, 0.2239], ["Ga", 0.5, 0.5, 0.2239], ["Ga", 0.6667, 0.8333, 0.2239], ["Ga", 0.5, 0.0, 0.2239], ["Ga", 0.6667, 0.3333, 0.2239], ["Ga", 0.8333, 0.6667, 0.2239], ["Ga", 0.8333, 0.1667, 0.2239], ["N", 0.1667, 0.6667, 0.2377], ["N", 0.3333, 1.0, 0.2377], ["N", 0.1667, 0.1667, 0.2377], ["N", 0.3333, 0.5, 0.2377], ["N", 0.5, 0.8333, 0.2377], ["N", 0.5, 0.3333, 0.2377], ["N", 0.6667, 0.6667, 0.2377], ["N", 0.8333, 1.0, 0.2377], ["N", 0.6667, 0.1667, 0.2377], ["N", 0.8333, 0.5, 0.2377], ["N", 0.0, 0.8333, 0.2377], ["N", 1.0, 0.3333, 0.2377], ["H", 0.3333, 1.0, 0.2597], ["H", 0.1667, 0.1667, 0.2597], ["H", 0.3333, 0.5, 0.2597], ["H", 0.5, 0.8333, 0.2597], ["H", 0.6667, 0.6667, 0.2597], ["H", 0.6667, 0.1667, 0.2597], ["H", 0.8333, 0.5, 0.2597], ["H", 0.0, 0.8333, 0.2597], ["H", 1.0, 0.3333, 0.2597], ["O", 0.5032, 0.2333, 0.8435], ["O", 0.4644, 0.8541, 0.8504], ["O", 0.9755, 0.6435, 0.8728], ["Si", 0.9726, 0.0999, 0.7931], ["Si", 0.2825, 0.4896, 0.9466], ["Si", 0.8107, 0.2008, 0.8915], ["Si", 0.0914, 0.456, 0.8989], ["O", 0.6939, 0.8507, 0.9545], ["O", 0.8113, 0.4881, 0.7973], ["O", 0.4637, 0.4275, 0.6424], ["Si", 0.5185, 0.7744, 0.7218], ["Si", 0.5902, 0.2652, 0.873], ["O", 0.7153, 0.5118, 0.6937], ["Si", 0.5165, 0.1795, 0.812], ["O", 0.3295, 0.1569, 0.7379], ["O", 0.8789, 0.1459, 0.6395], ["O", 0.0078, 0.9024, 0.8643], ["Si", 0.3016, 0.9869, 0.6596], ["Si", 0.8293, 0.354, 0.801], ["O", 0.3301, 0.9193, 0.747], ["O", 0.4561, 0.2384, 0.7878], ["O", 0.519, 0.6542, 0.8523], ["O", 0.372, 0.6479, 0.7323], ["O", 0.9263, 0.3499, 0.9059], ["O", 0.2065, 0.8305, 0.8461], ["Si", 0.0239, 0.8698, 0.77], ["O", 0.6419, 0.2504, 0.9488], ["O", 0.1224, 0.6045, 0.914], ["O", 0.6684, 0.5034, 0.9738], ["O", 0.6738, 0.2198, 0.8023], ["O", 0.9768, 0.625, 0.6781], ["O", 0.5335, 0.7904, 0.9018], ["Si", 0.4902, 0.3088, 0.6553], ["O", 0.7597, 0.9, 0.6807], ["Si", 0.3341, 0.4655, 0.7919], ["Si", 0.7609, 0.0088, 0.7509], ["O", 0.7186, 0.0895, 0.9159], ["O", 0.8125, 0.5497, 0.9192], ["O", 0.6939, 0.4322, 0.8715], ["O", 0.3825, 0.6999, 0.6427], ["O", 0.9062, 0.1689, 0.8699], ["O", 0.1732, 0.5856, 0.693], ["Si", 0.0665, 0.3593, 0.7664], ["Si", 0.6861, 0.1258, 0.948], ["O", 0.5951, 0.9024, 0.7449], ["Si", 0.4183, 0.2894, 0.7586], ["O", 0.8493, 0.7336, 0.9576], ["O", 0.8447, 0.9374, 0.7361], ["O", 0.2616, 0.3601, 0.9652], ["Si", 0.499, 0.2447, 0.9346], ["Si", 0.1124, 0.6344, 0.9482], ["Si", 0.5744, 0.7369, 0.9306], ["O", 0.6762, 0.6096, 0.8144], ["O", 0.0268, 0.4727, 0.6433], ["O", 0.4766, 0.2926, 0.6896], ["O", 0.1637, 0.3134, 0.6436], ["O", 0.8332, 0.1872, 0.964], ["O", 0.4664, 0.6272, 0.7933], ["O", 0.4875, 0.8345, 0.6921], ["O", 0.7079, 0.1175, 0.683], ["Si", 0.7941, 0.0501, 0.669], ["Si", 0.6088, 0.3762, 0.7113], ["O", 0.6505, 0.6528, 0.9223], ["O", 0.9673, 0.5302, 0.9639], ["Si", 0.6882, 0.5456, 0.9388], ["O", 0.8079, 0.1559, 0.7351], ["O", 0.6714, 0.2771, 0.7196], ["O", 0.1778, 0.7934, 0.9588], ["Si", 0.0422, 0.7814, 0.8516], ["O", 0.1122, 0.4234, 0.865], ["Si", 0.8156, 0.5754, 0.8848], ["Si", 0.0375, 0.17, 0.6543], ["Si", 0.8431, 0.6431, 0.6776], ["Si", 0.4839, 0.8454, 0.6578], ["O", 0.6393, 0.9248, 0.6411], ["O", 0.5554, 0.4046, 0.7413], ["O", 0.4415, 0.6248, 0.9489], ["O", 0.7365, 0.8938, 0.8637], ["O", 0.3523, 0.1468, 0.6447], ["O", 0.3743, 0.1606, 0.957], ["Si", 0.2068, 0.5805, 0.7265], ["Si", 0.8613, 0.8778, 0.9455], ["O", 0.0247, 0.1939, 0.8225], ["O", 0.5515, 0.9908, 0.9615], ["O", 0.8824, 0.7717, 0.6995], ["O", 0.4234, 0.0137, 0.8142], ["O", 0.3127, 0.767, 0.7991], ["O", 0.8055, 0.0299, 0.7851], ["Si", 0.5245, 0.585, 0.8224], ["O", 0.1827, 0.4537, 0.791], ["O", 0.2119, 0.4367, 0.9155], ["O", 0.1577, 0.6564, 0.7502], ["O", 0.6948, 0.2034, 0.8708], ["O", 0.0481, 0.2057, 0.7667], ["O", 0.9452, 0.7272, 0.8235], ["O", 0.8692, 0.7285, 0.7714], ["O", 0.0366, 0.0329, 0.6422], ["Si", 0.2588, 0.9953, 0.7288], ["O", 0.3341, 0.3692, 0.7659], ["O", 0.9232, 0.3572, 0.7742], ["O", 0.4884, 0.1924, 0.9009], ["O", 0.1326, 0.8319, 0.7851], ["O", 0.6282, 0.3112, 0.6431], ["O", 0.7724, 0.6889, 0.8749], ["O", 0.3875, 0.4247, 0.8218], ["Si", 0.2412, 0.7933, 0.7706], ["O", 0.803, 0.6658, 0.6456], ["Si", 0.8519, 0.8566, 0.8778], ["Si", 0.3498, 0.8618, 0.8287], ["Si", 0.8226, 0.637, 0.8012], ["O", 0.0941, 0.9235, 0.7381], ["O", 0.1239, 0.4178, 0.7349], ["Si", 0.9958, 0.2879, 0.8458], ["O", 0.539, 0.4044, 0.9298], ["O", 0.2158, 0.5754, 0.9641], ["O", 0.9149, 0.3719, 0.6953], ["O", 0.9783, 0.0094, 0.9621], ["O", 0.0215, 0.986, 0.7911], ["O", 0.912, 0.3539, 0.8298], ["O", 0.282, 0.9853, 0.694], ["O", 0.8771, 0.9074, 0.9112], ["Si", 0.5642, 0.8037, 0.8667], ["Si", 0.7843, 0.8307, 0.709], ["O", 0.6232, 0.7133, 0.7168], ["Si", 0.7822, 0.2347, 0.7083], ["Si", 0.022, 0.5084, 0.6765], ["O", 0.4376, 0.966, 0.6488], ["O", 0.1712, 0.8678, 0.643], ["O", 0.9602, 0.1405, 0.6849]]}, "structure_after_r2scan": {"lattice_angstrom": [[9.567, 5.524, 0.0], [-9.567, 5.524, 0.0], [0.0, 0.0, 46.398]], "sites_fractional": [["Ga", 0.0027, 0.4974, 0.6063], ["Ga", 0.1647, 0.8328, 0.605], ["Ga", 0.0039, 0.9986, 0.6042], ["Ga", 0.17, 0.335, 0.6049], ["Ga", 0.3352, 0.6677, 0.6052], ["Ga", 0.3327, 0.1656, 0.6024], ["Ga", 0.4972, 0.495, 0.6059], ["Ga", 0.6638, 0.8411, 0.6052], ["Ga", 0.4986, 0.9998, 0.604], ["Ga", 0.6669, 0.3333, 0.605], ["Ga", 0.8306, 0.667, 0.6075], ["Ga", 0.8383, 0.1648, 0.6021], ["N", 0.1674, 0.667, 0.5921], ["N", 0.3338, 0.9993, 0.5904], ["N", 0.1695, 0.1677, 0.5898], ["N", 0.3344, 0.5013, 0.5915], ["N", 0.4981, 0.8358, 0.5898], ["N", 0.5006, 0.3312, 0.5896], ["N", 0.6626, 0.6689, 0.5933], ["N", 0.8345, 0.9952, 0.59], ["N", 0.6683, 0.165, 0.5921], ["N", 0.8353, 0.5011, 0.5928], ["N", 0.9973, 0.8294, 0.5914], ["N", 0.0026, 0.3334, 0.5901], ["Ga", 0.1667, 0.6665, 0.5496], ["Ga", 0.3332, 0.9997, 0.5484], ["Ga", 0.1669, 0.1672, 0.5484], ["Ga", 0.3336, 0.5, 0.5493], ["Ga", 0.4997, 0.8334, 0.5483], ["Ga", 0.5, 0.3333, 0.5484], ["Ga", 0.666, 0.667, 0.5501], ["Ga", 0.8333, 0.9984, 0.5484], ["Ga", 0.6664, 0.1665, 0.549], ["Ga", 0.8341, 0.5007, 0.5499], ["Ga", 0.999, 0.8323, 0.5493], ["Ga", 0.0011, 0.3342, 0.5486], ["N", 0.0, 0.5, 0.5349], ["N", 0.1667, 0.8333, 0.5349], ["N", 0.0, 0.0, 0.5349], ["N", 0.1667, 0.3333, 0.5349], ["N", 0.3333, 0.6667, 0.5349], ["N", 0.3333, 0.1667, 0.5349], ["N", 0.5, 0.5, 0.5349], ["N", 0.6667, 0.8333, 0.5349], ["N", 0.5, 0.0, 0.5349], ["N", 0.6667, 0.3333, 0.5349], ["N", 0.8333, 0.6667, 0.5349], ["N", 0.8333, 0.1667, 0.5349], ["Ga", 0.0, 0.5, 0.4928], ["Ga", 0.1667, 0.8333, 0.4928], ["Ga", 0.0, 0.0, 0.4928], ["Ga", 0.1667, 0.3333, 0.4928], ["Ga", 0.3333, 0.6667, 0.4928], ["Ga", 0.3333, 0.1667, 0.4928], ["Ga", 0.5, 0.5, 0.4928], ["Ga", 0.6667, 0.8333, 0.4928], ["Ga", 0.5, 0.0, 0.4928], ["Ga", 0.6667, 0.3333, 0.4928], ["Ga", 0.8333, 0.6667, 0.4928], ["Ga", 0.8333, 0.1667, 0.4928], ["N", 0.1667, 0.6667, 0.479], ["N", 0.3333, 1.0, 0.479], ["N", 0.1667, 0.1667, 0.479], ["N", 0.3333, 0.5, 0.479], ["N", 0.5, 0.8333, 0.479], ["N", 0.5, 0.3333, 0.479], ["N", 0.6667, 0.6667, 0.479], ["N", 0.8333, 1.0, 0.479], ["N", 0.6667, 0.1667, 0.479], ["N", 0.8333, 0.5, 0.479], ["N", 0.0, 0.8333, 0.479], ["N", 1.0, 0.3333, 0.479], ["Ga", 0.1667, 0.6667, 0.4368], ["Ga", 0.3333, 1.0, 0.4368], ["Ga", 0.1667, 0.1667, 0.4368], ["Ga", 0.3333, 0.5, 0.4368], ["Ga", 0.5, 0.8333, 0.4368], ["Ga", 0.5, 0.3333, 0.4368], ["Ga", 0.6667, 0.6667, 0.4368], ["Ga", 0.8333, 1.0, 0.4368], ["Ga", 0.6667, 0.1667, 0.4368], ["Ga", 0.8333, 0.5, 0.4368], ["Ga", 0.0, 0.8333, 0.4368], ["Ga", 1.0, 0.3333, 0.4368], ["N", 0.0, 0.5, 0.423], ["N", 0.1667, 0.8333, 0.423], ["N", 0.0, 0.0, 0.423], ["N", 0.1667, 0.3333, 0.423], ["N", 0.3333, 0.6667, 0.423], ["N", 0.3333, 0.1667, 0.423], ["N", 0.5, 0.5, 0.423], ["N", 0.6667, 0.8333, 0.423], ["N", 0.5, 0.0, 0.423], ["N", 0.6667, 0.3333, 0.423], ["N", 0.8333, 0.6667, 0.423], ["N", 0.8333, 0.1667, 0.423], ["Ga", 0.0, 0.5, 0.3808], ["Ga", 0.1667, 0.8333, 0.3808], ["Ga", 0.0, 0.0, 0.3808], ["Ga", 0.1667, 0.3333, 0.3808], ["Ga", 0.3333, 0.6667, 0.3808], ["Ga", 0.3333, 0.1667, 0.3808], ["Ga", 0.5, 0.5, 0.3808], ["Ga", 0.6667, 0.8333, 0.3808], ["Ga", 0.5, 0.0, 0.3808], ["Ga", 0.6667, 0.3333, 0.3808], ["Ga", 0.8333, 0.6667, 0.3808], ["Ga", 0.8333, 0.1667, 0.3808], ["N", 0.1667, 0.6667, 0.367], ["N", 0.3333, 1.0, 0.367], ["N", 0.1667, 0.1667, 0.367], ["N", 0.3333, 0.5, 0.367], ["N", 0.5, 0.8333, 0.367], ["N", 0.5, 0.3333, 0.367], ["N", 0.6667, 0.6667, 0.367], ["N", 0.8333, 1.0, 0.367], ["N", 0.6667, 0.1667, 0.367], ["N", 0.8333, 0.5, 0.367], ["N", 0.0, 0.8333, 0.367], ["N", 1.0, 0.3333, 0.367], ["H", 0.3333, 1.0, 0.345], ["H", 0.1667, 0.1667, 0.345], ["H", 0.3333, 0.5, 0.345], ["H", 0.5, 0.8333, 0.345], ["H", 0.6667, 0.6667, 0.345], ["H", 0.6667, 0.1667, 0.345], ["H", 0.8333, 0.5, 0.345], ["H", 0.0, 0.8333, 0.345], ["H", 1.0, 0.3333, 0.345], ["Ga", 0.995, 0.4986, 0.0016], ["Ga", 0.1652, 0.8286, 0.9979], ["Ga", 0.9988, 0.9993, 0.0008], ["Ga", 0.1754, 0.3329, 0.0011], ["Ga", 0.3234, 0.66, 0.0023], ["Ga", 0.3348, 0.1643, 0.9961], ["Ga", 0.5102, 0.501, 0.0022], ["Ga", 0.6653, 0.838, 0.0], ["Ga", 0.5009, 0.0009, 0.9989], ["Ga", 0.667, 0.3428, 0.9995], ["Ga", 0.8291, 0.6632, 0.9969], ["Ga", 0.8359, 0.1714, 0.0022], ["N", 0.1635, 0.6658, 0.0154], ["N", 0.332, 0.9973, 0.0117], ["N", 0.1695, 0.1631, 0.0131], ["N", 0.3415, 0.5039, 0.0147], ["N", 0.4949, 0.8294, 0.0126], ["N", 0.4944, 0.3278, 0.0139], ["N", 0.6688, 0.6753, 0.0138], ["N", 0.8301, 0.0005, 0.0144], ["N", 0.6648, 0.1724, 0.0139], ["N", 0.8316, 0.5008, 0.0152], ["N", 0.9998, 0.8305, 0.0125], ["N", 0.0082, 0.3367, 0.0137], ["Ga", 0.1658, 0.6673, 0.0565], ["Ga", 0.3327, 0.9996, 0.0545], ["Ga", 0.168, 0.1658, 0.0554], ["Ga", 0.3347, 0.5008, 0.0565], ["Ga", 0.4997, 0.8331, 0.0556], ["Ga", 0.4989, 0.3312, 0.0559], ["Ga", 0.6682, 0.6686, 0.0559], ["Ga", 0.8329, 0.9996, 0.0562], ["Ga", 0.6658, 0.168, 0.0557], ["Ga", 0.8326, 0.5003, 0.0563], ["Ga", 0.0001, 0.8319, 0.0548], ["Ga", 0.0017, 0.3345, 0.056], ["N", 0.0, 0.5, 0.0698], ["N", 0.1667, 0.8333, 0.0698], ["N", 0.0, 0.0, 0.0698], ["N", 0.1667, 0.3333, 0.0698], ["N", 0.3333, 0.6667, 0.0698], ["N", 0.3333, 0.1667, 0.0698], ["N", 0.5, 0.5, 0.0698], ["N", 0.6667, 0.8333, 0.0698], ["N", 0.5, 0.0, 0.0698], ["N", 0.6667, 0.3333, 0.0698], ["N", 0.8333, 0.6667, 0.0698], ["N", 0.8333, 0.1667, 0.0698], ["Ga", 0.0, 0.5, 0.112], ["Ga", 0.1667, 0.8333, 0.112], ["Ga", 0.0, 0.0, 0.112], ["Ga", 0.1667, 0.3333, 0.112], ["Ga", 0.3333, 0.6667, 0.112], ["Ga", 0.3333, 0.1667, 0.112], ["Ga", 0.5, 0.5, 0.112], ["Ga", 0.6667, 0.8333, 0.112], ["Ga", 0.5, 0.0, 0.112], ["Ga", 0.6667, 0.3333, 0.112], ["Ga", 0.8333, 0.6667, 0.112], ["Ga", 0.8333, 0.1667, 0.112], ["N", 0.1667, 0.6667, 0.1257], ["N", 0.3333, 1.0, 0.1257], ["N", 0.1667, 0.1667, 0.1257], ["N", 0.3333, 0.5, 0.1257], ["N", 0.5, 0.8333, 0.1257], ["N", 0.5, 0.3333, 0.1257], ["N", 0.6667, 0.6667, 0.1257], ["N", 0.8333, 1.0, 0.1257], ["N", 0.6667, 0.1667, 0.1257], ["N", 0.8333, 0.5, 0.1257], ["N", 0.0, 0.8333, 0.1257], ["N", 1.0, 0.3333, 0.1257], ["Ga", 0.1667, 0.6667, 0.1679], ["Ga", 0.3333, 1.0, 0.1679], ["Ga", 0.1667, 0.1667, 0.1679], ["Ga", 0.3333, 0.5, 0.1679], ["Ga", 0.5, 0.8333, 0.1679], ["Ga", 0.5, 0.3333, 0.1679], ["Ga", 0.6667, 0.6667, 0.1679], ["Ga", 0.8333, 1.0, 0.1679], ["Ga", 0.6667, 0.1667, 0.1679], ["Ga", 0.8333, 0.5, 0.1679], ["Ga", 0.0, 0.8333, 0.1679], ["Ga", 1.0, 0.3333, 0.1679], ["N", 0.0, 0.5, 0.1817], ["N", 0.1667, 0.8333, 0.1817], ["N", 0.0, 0.0, 0.1817], ["N", 0.1667, 0.3333, 0.1817], ["N", 0.3333, 0.6667, 0.1817], ["N", 0.3333, 0.1667, 0.1817], ["N", 0.5, 0.5, 0.1817], ["N", 0.6667, 0.8333, 0.1817], ["N", 0.5, 0.0, 0.1817], ["N", 0.6667, 0.3333, 0.1817], ["N", 0.8333, 0.6667, 0.1817], ["N", 0.8333, 0.1667, 0.1817], ["Ga", 0.0, 0.5, 0.2239], ["Ga", 0.1667, 0.8333, 0.2239], ["Ga", 0.0, 0.0, 0.2239], ["Ga", 0.1667, 0.3333, 0.2239], ["Ga", 0.3333, 0.6667, 0.2239], ["Ga", 0.3333, 0.1667, 0.2239], ["Ga", 0.5, 0.5, 0.2239], ["Ga", 0.6667, 0.8333, 0.2239], ["Ga", 0.5, 0.0, 0.2239], ["Ga", 0.6667, 0.3333, 0.2239], ["Ga", 0.8333, 0.6667, 0.2239], ["Ga", 0.8333, 0.1667, 0.2239], ["N", 0.1667, 0.6667, 0.2377], ["N", 0.3333, 1.0, 0.2377], ["N", 0.1667, 0.1667, 0.2377], ["N", 0.3333, 0.5, 0.2377], ["N", 0.5, 0.8333, 0.2377], ["N", 0.5, 0.3333, 0.2377], ["N", 0.6667, 0.6667, 0.2377], ["N", 0.8333, 1.0, 0.2377], ["N", 0.6667, 0.1667, 0.2377], ["N", 0.8333, 0.5, 0.2377], ["N", 0.0, 0.8333, 0.2377], ["N", 1.0, 0.3333, 0.2377], ["H", 0.3333, 1.0, 0.2597], ["H", 0.1667, 0.1667, 0.2597], ["H", 0.3333, 0.5, 0.2597], ["H", 0.5, 0.8333, 0.2597], ["H", 0.6667, 0.6667, 0.2597], ["H", 0.6667, 0.1667, 0.2597], ["H", 0.8333, 0.5, 0.2597], ["H", 0.0, 0.8333, 0.2597], ["H", 1.0, 0.3333, 0.2597], ["O", 0.5018, 0.2333, 0.8436], ["O", 0.4655, 0.8551, 0.8506], ["O", 0.9745, 0.6405, 0.8729], ["Si", 0.9737, 0.1009, 0.7936], ["Si", 0.2805, 0.4892, 0.9464], ["Si", 0.8084, 0.2007, 0.8916], ["Si", 0.0889, 0.4563, 0.8988], ["O", 0.6928, 0.8479, 0.9546], ["O", 0.8116, 0.4888, 0.7973], ["O", 0.4671, 0.4298, 0.6429], ["Si", 0.5204, 0.7752, 0.7224], ["Si", 0.5876, 0.2641, 0.8731], ["O", 0.7182, 0.5136, 0.6941], ["Si", 0.5162, 0.1799, 0.8121], ["O", 0.3318, 0.1596, 0.7382], ["O", 0.8808, 0.1464, 0.6401], ["O", 0.008, 0.9002, 0.8646], ["Si", 0.3035, 0.9886, 0.6602], ["Si", 0.829, 0.3544, 0.8012], ["O", 0.332, 0.9216, 0.7475], ["O", 0.4568, 0.24, 0.788], ["O", 0.5203, 0.6554, 0.8524], ["O", 0.374, 0.6491, 0.733], ["O", 0.9237, 0.3502, 0.906], ["O", 0.2071, 0.8295, 0.8464], ["Si", 0.0262, 0.8719, 0.7704], ["O", 0.638, 0.2491, 0.949], ["O", 0.1205, 0.605, 0.9139], ["O", 0.6662, 0.5024, 0.9736], ["O", 0.6735, 0.2202, 0.8025], ["O", 0.9798, 0.6266, 0.6788], ["O", 0.5338, 0.79, 0.9018], ["Si", 0.4928, 0.3106, 0.6557], ["O", 0.7622, 0.9009, 0.6813], ["Si", 0.3363, 0.4675, 0.7922], ["Si", 0.7627, 0.01, 0.7514], ["O", 0.7162, 0.0894, 0.9159], ["O", 0.8105, 0.547, 0.9192], ["O", 0.6923, 0.4308, 0.8716], ["O", 0.3837, 0.7009, 0.6432], ["O", 0.9039, 0.1686, 0.8701], ["O", 0.1754, 0.5864, 0.6936], ["Si", 0.0682, 0.3604, 0.767], ["Si", 0.6832, 0.1254, 0.948], ["O", 0.5968, 0.9036, 0.7454], ["Si", 0.4206, 0.2922, 0.7588], ["O", 0.8474, 0.7315, 0.9576], ["O", 0.8468, 0.9387, 0.7366], ["O", 0.2574, 0.3591, 0.9651], ["Si", 0.4954, 0.2431, 0.9346], ["Si", 0.1105, 0.6342, 0.9481], ["Si", 0.5735, 0.7351, 0.9305], ["O", 0.6779, 0.6115, 0.8146], ["O", 0.0288, 0.4737, 0.6439], ["O", 0.4793, 0.295, 0.69], ["O", 0.1658, 0.3122, 0.6441], ["O", 0.8302, 0.1869, 0.964], ["O", 0.4679, 0.6295, 0.7935], ["O", 0.4892, 0.8353, 0.6927], ["O", 0.71, 0.1185, 0.6835], ["Si", 0.7961, 0.0509, 0.6695], ["Si", 0.6116, 0.3784, 0.7117], ["O", 0.6489, 0.6506, 0.9221], ["O", 0.9663, 0.5286, 0.9638], ["Si", 0.6861, 0.5433, 0.9387], ["O", 0.8097, 0.1571, 0.7355], ["O", 0.6733, 0.2786, 0.72], ["O", 0.1747, 0.7926, 0.959], ["Si", 0.0425, 0.7795, 0.8519], ["O", 0.11, 0.4236, 0.8651], ["Si", 0.8146, 0.5734, 0.8849], ["Si", 0.0387, 0.1691, 0.6549], ["Si", 0.8464, 0.6451, 0.6782], ["Si", 0.4855, 0.8462, 0.6584], ["O", 0.641, 0.9252, 0.6417], ["O", 0.5583, 0.4072, 0.7417], ["O", 0.4403, 0.6231, 0.9488], ["O", 0.7377, 0.8939, 0.8638], ["O", 0.3548, 0.1484, 0.6451], ["O", 0.371, 0.1598, 0.9572], ["Si", 0.2088, 0.5816, 0.7271], ["Si", 0.8603, 0.8759, 0.9454], ["O", 0.0244, 0.1943, 0.8229], ["O", 0.5493, 0.9903, 0.9616], ["O", 0.8851, 0.7731, 0.7001], ["O", 0.4233, 0.0141, 0.8143], ["O", 0.3139, 0.7679, 0.7993], ["O", 0.8067, 0.0308, 0.7855], ["Si", 0.5263, 0.5869, 0.8225], ["O", 0.1845, 0.455, 0.7916], ["O", 0.2091, 0.4366, 0.9154], ["O", 0.1592, 0.6579, 0.7506], ["O", 0.6922, 0.2024, 0.871], ["O", 0.0501, 0.207, 0.7673], ["O", 0.9462, 0.7266, 0.8238], ["O", 0.8715, 0.7306, 0.7717], ["O", 0.0361, 0.0313, 0.6427], ["Si", 0.261, 0.9979, 0.7293], ["O", 0.3363, 0.3718, 0.7661], ["O", 0.9243, 0.3576, 0.7745], ["O", 0.4856, 0.1913, 0.9009], ["O", 0.1346, 0.8337, 0.7855], ["O", 0.6303, 0.3122, 0.6435], ["O", 0.7715, 0.6871, 0.8752], ["O", 0.3902, 0.4266, 0.822], ["Si", 0.2428, 0.795, 0.771], ["O", 0.8068, 0.668, 0.6462], ["Si", 0.852, 0.8549, 0.8779], ["Si", 0.3506, 0.8624, 0.8289], ["Si", 0.8238, 0.638, 0.8014], ["O", 0.0964, 0.9264, 0.7386], ["O", 0.1263, 0.4191, 0.7356], ["Si", 0.994, 0.2878, 0.846], ["O", 0.5362, 0.403, 0.9298], ["O", 0.2152, 0.5762, 0.9639], ["O", 0.917, 0.373, 0.6958], ["O", 0.9774, 0.0073, 0.9622], ["O", 0.023, 0.9872, 0.7917], ["O", 0.9108, 0.3542, 0.83], ["O", 0.2841, 0.9875, 0.6945], ["O", 0.8766, 0.9056, 0.9113], ["Si", 0.5654, 0.8048, 0.8667], ["Si", 0.7866, 0.8318, 0.7096], ["O", 0.6255, 0.7144, 0.7174], ["Si", 0.784, 0.2359, 0.7088], ["Si", 0.0243, 0.5095, 0.6771], ["O", 0.439, 0.9666, 0.6494], ["O", 0.1734, 0.8694, 0.6436], ["O", 0.9619, 0.1405, 0.6855]]}, "definitions": "The barrier for holes is the channel's valence edge less the insulator's, and that for electrons is the insulator's conduction edge less the channel's. By our own rule, the glass's valence edge passes over one filled level for every 20 anions, which in oxides usually puts it 0.2 to 0.7 eV under the highest, and with nitrogen can put it further. Its conduction edge passes over up to as many empty levels that are spread over fewer than ten atoms.", "notes_on_the_results": {"known_limit": "Against 12 measured cases on GaN and SiC, ten of this method's conduction edges were within about 0.8 eV, as often high as low. MgO's was about 3 eV too low, and that of an oxide of Al and Ti 1.5 eV too high. So a change in the barrier for electrons between insulators was no better than predicting none. "}, "run_times": ["r²SCAN and HSE06 on the channel's crystal (4 atoms): 11 s on 16 vCPUs (Intel Xeon).", "melt, quench and vibrations of the glass with PET-MAD, 6 runs (117 atoms): 2,438 to 2,602 s each on 4 vCPUs (AMD EPYC).", "r²SCAN relaxation of the glass in the DFT code, 6 runs (117 atoms): 114 to 294 s each on 16 vCPUs (AMD EPYC, Intel Xeon).", "levels of the glass in the DFT code, once with HSE06 and twice with dielectric-dependent PBE0, 6 runs (117 atoms): 205 to 374 s each on 16 vCPUs (AMD EPYC, Intel Xeon).", "melt and quench of the insulator on the channel with PET-MAD, 10 runs (297 atoms): 925 to 2,233 s each on 16 vCPUs (AMD EPYC, Intel Xeon).", "r²SCAN relaxation of the stack in the DFT code, 10 runs (387 atoms): 253 to 471 s each on 16 vCPUs (AMD EPYC)."]}